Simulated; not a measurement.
{"subject": "2H-MoS₂ with N on 6.25% of the S sites (2.3×10²¹ cm⁻³)", "series": ["Dopants on 6.25% of the S sites of 2H-MoS₂ (2.3×10²¹ cm⁻³)", "N on S in 2H-MoS₂"], "host": {"name": "2H-MoS₂", "space_group": "P6_3/mmc", "conventional_vectors_ang": {"a": [3.173, 0.0, 0.0], "b": [-1.587, 2.748, 0.0], "c": [0.0, 0.0, 12.436]}, "about": "Its lattice was relaxed beforehand in our DFT code, with r²SCAN+rVV10. It's the bulk layered crystal, and not a monolayer. Where the cell has several layers, only one holds a dopant.", "conduction_edge_at": "0.53 of the way from Γ to K", "valence_edge_at": "Γ"}, "cell": {"about": "One neutral dopant in a periodic cell with the undoped lattice, so the dopants form an ordered array, all of them substitutional, with no pairs, clusters or compensating defects. It doesn't show whether so much can be dissolved, or how much of it would be active in a real sample. In particular, one neutral dopant can't form a negative DX centre by taking another's electron.", "formula": "Mo8S15N", "nearest_dopants_apart_ang": 6.3, "vectors_ang": [[3.173, -5.496, 0.0], [-3.173, -5.496, 0.0], [0.0, 0.0, -12.436]]}, "structure": {"method": "r²SCAN+rVV10 in VASP 6.6.1 (our patched build), on a k-mesh of 4×4×4, shifted off Γ, with our own optimiser. PBEsol first relaxed 6 starts with no symmetry in a cell of 72 atoms: the dopant on its site, with its neighbours moved out or in, with a bond broken in either of two ways, and shaken. r²SCAN+rVV10 then relaxed the lowest few there, each with the symmetry that it nearly had, and the best once more with no symmetry and a bond stretched. The lowest, and up to three others that might be lower at this concentration, were then relaxed in this cell. A form with less symmetry is taken only if it's lower by about 0.03 eV. In r²SCAN+rVV10, a dopant whose valence differs from the replaced atom's began with a moment, and unless one is given lost it, or was lower without it. A hybrid's own relaxation, which wasn't run, might trap a carrier that this leaves free.", "site": "S site, beside 3 Mo", "point_group": "3m", "keeps_the_site's_symmetry": true, "dopant's_move_ang": 0.55, "bonds_ang": ["Mo 1.997", "Mo 1.997", "Mo 1.997"], "the_replaced_atom's_bonds_ang": ["Mo 2.405", "Mo 2.405", "Mo 2.405"], "atoms_near_the_dopant_ang": ["N 0.000 0.000 0.000", "Mo 0.000 1.740 0.980", "Mo -1.507 -0.870 0.980", "Mo 1.507 -0.870 0.980", "S 0.000 0.000 2.682"]}, "lattice_strain": {"method": "r²SCAN+rVV10 in VASP 6.6.1 (our patched build): the doped cell's stress, less the undoped cell's and corrected for the plane waves' cutoff and the forces left on its atoms, over the host's stiffness. This is the strain that would free the cell, to first order, averaged over the dopant's orientations. It includes the free carriers' own effect. The bands below are at the undoped lattice, and the gap's further change is the undoped host's under this strain, in r²SCAN+rVV10.", "known_error": "Against measured lattices, for 17 dopants in Si, Ge, diamond, GaAs, GaSb and two oxides, the median error in the strain over the dopants' density was 0.25 Å³, or 9%, with every sign right, which passed our check. In those oxides, Nb's in SrTiO₃ was 1% too large, and Sn's in In₂O₃ 37% too small. It has no layered host.", "mean_linear_strain_percent": -0.415, "by_axis_percent": {"across c": -0.433, "along c": -0.378}, "linear_strain_over_the_dopants'_density_ang3": -1.8, "gap's_further_change_eV": -0.013}, "bands": {"method": "Each method is a self-consistent run in VASP 6.6.1 (our patched build) on the structure above, with a Gaussian smearing of 0.08 eV and no spin–orbit coupling. Our own script unfolds its orbitals by projecting them on the host's Bloch states. A doped cell's band edge is where most of the weight of the host's edge state has gone, so the dopant's own states may lie in the gap beyond it. Where the dopant splits degenerate states, an edge or valley is the mean of those that fold onto one k-point of the cell. Changes are from the same cell with no dopant, and an edge's own shift is against the mean potential at the cores of the host's atoms beyond the dopant's neighbours. A share on an atom is that of the weight within all the atoms' spheres. Carriers count as free where over half of their orbital (or 35%, if that gives a whole number of them) lies on the host's few states nearest the edge, or nearly all on its nearest dozen, and the edge itself holds some. Two filled orbitals that share one such state evenly count as one. The plane waves reach 430 eV, with the PAW files Mo_sv, N_GW and S_GW.", "known_error": "Which of a dopant's carriers are bound, and its own levels, weren't checked against measurements, and one dopant in a cell can't be a mixture of charge states. Mo on 6.25% of In₂O₃'s In sites has no free electrons here in HSE06, though measured Mo-doped films have 2 to 5×10²⁰ cm⁻³. In our tests on F in ZnO and Al in Si, a cutoff of 620 eV with finer grids moved the meta-GGAs' change of gap, Fermi level and mass by at most 1%. For Al in 54 atoms of Si, a finer k-mesh moved HSE06's by 3%, 1% and under 1%. The array's shape matters. For 147 dopants in two shapes of cell, scaled to one concentration, r²SCAN's change of gap differed by a median of 0.012 eV (28% of it), and for one in ten by over 0.04 eV, or more than its own size.", "HSE06, a screened hybrid": {"k_mesh": "3×3×3, through Γ", "spin": "It was run without spin.", "outcome": "The dopant mixes so strongly with the host's valence band that its holes are neither clearly free nor clearly bound, so they are given no number, Fermi level or mass.", "undoped_gap_eV": 1.489, "conduction_edge": {"shift_eV": 0.147, "weight_kept_percent": 87, "on_the_dopant_percent": 0.8, "split_between": [{"shift_eV": 0.069, "weight_percent": 42}, {"shift_eV": 0.193, "weight_percent": 22}, {"shift_eV": 0.32, "weight_percent": 20}]}, "valence_edge": {"note": "It isn't well defined, since the dopant spreads its weight over levels that lie well apart.", "split_between": [{"shift_eV": -0.468, "weight_percent": 50}, {"shift_eV": 1.109, "weight_percent": 41}]}, "next_valleys": [{"band": "conduction", "at": "K", "from_the_edge_when_undoped_eV": 0.003, "change_eV": -0.282}]}, "r²SCAN, a meta-GGA": {"k_mesh": "6×6×6, shifted off Γ", "spin": "It was started with a moment, and lost it.", "outcome": "The dopant mixes so strongly with the host's valence band that its holes are neither clearly free nor clearly bound, so they are given no number, Fermi level or mass.", "undoped_gap_eV": 1.03, "conduction_edge": {"shift_eV": 0.133, "weight_kept_percent": 86, "on_the_dopant_percent": 0.7, "split_between": [{"shift_eV": 0.069, "weight_percent": 41}, {"shift_eV": 0.177, "weight_percent": 22}, {"shift_eV": 0.279, "weight_percent": 20}]}, "valence_edge": {"note": "It isn't well defined, since the dopant spreads its weight over levels that lie well apart.", "split_between": [{"shift_eV": -0.461, "weight_percent": 47}, {"shift_eV": 0.777, "weight_percent": 45}]}, "next_valleys": [{"band": "conduction", "at": "K", "from_the_edge_when_undoped_eV": 0.065, "change_eV": -0.266}]}, "TASK, a meta-GGA made for band gaps": {"k_mesh": "6×6×6, shifted off Γ", "spin": "It was started with a moment, and lost it.", "outcome": "The dopant mixes so strongly with the host's valence band that its holes are neither clearly free nor clearly bound, so they are given no number, Fermi level or mass.", "undoped_gap_eV": 1.226, "conduction_edge": {"shift_eV": 0.122, "weight_kept_percent": 85, "on_the_dopant_percent": 0.6, "split_between": [{"shift_eV": 0.06, "weight_percent": 40}, {"shift_eV": 0.156, "weight_percent": 23}, {"shift_eV": 0.26, "weight_percent": 20}]}, "valence_edge": {"note": "It isn't well defined, since the dopant spreads its weight over levels that lie well apart.", "split_between": [{"shift_eV": -0.446, "weight_percent": 49}, {"shift_eV": 0.839, "weight_percent": 43}]}, "next_valleys": [{"band": "conduction", "at": "K", "from_the_edge_when_undoped_eV": -0.071, "change_eV": -0.26}], "notes": ["In this method the undoped conduction band has another state 0.07 eV further into the gap than the edge that is followed, and so a narrower gap than is given."]}, "LAK, a meta-GGA made for gaps and bonding": {"k_mesh": "6×6×6, shifted off Γ", "spin": "It was started with a moment, and lost it.", "outcome": "The dopant mixes so strongly with the host's valence band that its holes are neither clearly free nor clearly bound, so they are given no number, Fermi level or mass.", "undoped_gap_eV": 1.08, "conduction_edge": {"shift_eV": 0.13, "weight_kept_percent": 87, "on_the_dopant_percent": 0.7, "split_between": [{"shift_eV": 0.066, "weight_percent": 41}, {"shift_eV": 0.17, "weight_percent": 22}, {"shift_eV": 0.266, "weight_percent": 21}]}, "valence_edge": {"note": "It isn't well defined, since the dopant spreads its weight over levels that lie well apart.", "split_between": [{"shift_eV": -0.455, "weight_percent": 48}, {"shift_eV": 0.801, "weight_percent": 44}]}, "next_valleys": [{"band": "conduction", "at": "K", "from_the_edge_when_undoped_eV": 0.039, "change_eV": -0.258}]}}, "run_times": ["PBEsol relaxation of a doped cell in VASP, 7 runs (72 atoms): 423 to 2,733 s each on 8 vCPUs (AMD EPYC, Intel Xeon).", "r²SCAN+rVV10 relaxation of a doped cell in VASP, 2 runs (72 atoms): 2,020 to 8,017 s each on 32 vCPUs (AMD EPYC, Intel Xeon).", "r²SCAN+rVV10 relaxation of a doped cell in VASP (24 atoms): 575 s on 8 vCPUs (AMD EPYC).", "r²SCAN bands of the doped cell in VASP (24 atoms): 570 s on 16 vCPUs (AMD EPYC).", "r²SCAN+rVV10 relaxation of a doped cell in VASP (24 atoms): 369 s on 16 vCPUs (Intel Xeon).", "r²SCAN+rVV10 stress of the doped cell in VASP (24 atoms): 1,795 s on 16 vCPUs (AMD EPYC).", "r²SCAN+rVV10 stress of the undoped cell in VASP (24 atoms): 587 s on 16 vCPUs (Intel Xeon).", "r²SCAN bands of the doped cell in VASP (24 atoms): 611 s on 32 vCPUs (AMD EPYC).", "r²SCAN bands of the undoped cell in VASP (24 atoms): 313 s on 32 vCPUs (Intel Xeon).", "r²SCAN bands of the undoped cell with carriers in a uniform background in VASP (24 atoms): 255 s on 32 vCPUs (AMD EPYC).", "TASK bands of the doped cell in VASP (24 atoms): 510 s on 32 vCPUs (Intel Xeon).", "TASK bands of the undoped cell in VASP (24 atoms): 316 s on 32 vCPUs (AMD EPYC).", "TASK bands of the undoped cell with carriers in a uniform background in VASP (24 atoms): 366 s on 32 vCPUs (Intel Xeon).", "LAK bands of the doped cell in VASP (24 atoms): 568 s on 32 vCPUs (AMD EPYC).", "LAK bands of the undoped cell in VASP (24 atoms): 196 s on 32 vCPUs (Intel Xeon).", "LAK bands of the undoped cell with carriers in a uniform background in VASP (24 atoms): 194 s on 32 vCPUs (Intel Xeon).", "HSE06 bands of the doped cell in VASP (24 atoms): 2,631 s on 32 vCPUs (AMD EPYC).", "HSE06 bands of the undoped cell in VASP (24 atoms): 2,072 s on 32 vCPUs (AMD EPYC).", "HSE06 bands of the undoped cell with carriers in a uniform background in VASP (24 atoms): 1,925 s on 32 vCPUs (Intel Xeon)."]}